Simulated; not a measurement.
{"formula": "Hg2GeS4", "space_group": "I-42m", "property": "spin–orbit splittings at the band edges", "method": {"name": "r²SCAN with spin–orbit coupling", "program": "dft", "known_error": "In our tests on 11 semiconductors with no atom heavier than tellurium, r²SCAN's split-off energies were typically 5% under the measured ones (in Carrier and Wei, arXiv:cond-mat/0403409), while its gaps are usually too narrow, and its spin splittings have had only one test against measurement (Sakano et al., arXiv:1205.3005)."}, "notes": ["The bands, and so the gap, were made self-consistent with spin–orbit coupling, with no atom moved.", "Coordinates of k are in the reciprocal axes of the conventional cell.", "The remaining notes are on the crystal's structure and ground state.", "The gap in r²SCAN+rVV10 is typically 20 to 30% too narrow, by our tests."], "structure": {"cell": {"a": 5.846, "c": 10.124}, "sites": [["Hg", "4d", 0, 0.5, 0.25], ["Ge", "2a", 0, 0, 0], ["S", "8i", 0.2377, 0.2377, 0.1028]], "relaxed_in": "r²SCAN+rVV10", "starting_structure": "a calculated one, made by putting other elements into a structure from the Materials Project or the Crystallography Open Database and relaxing it with the learned potential PET-OMat"}, "values": {"r²SCAN_gap_without_the_coupling_eV": 1.49, "r²SCAN_gap_with_the_coupling_eV": 1.48, "valence_top_at": "near k = (0.03, 0, 0.01)", "conduction_bottom_at": "Γ", "valence_spin_splitting_meV": 2, "conduction_spin_splitting_meV": 0, "conduction_spin_splitting_coefficient_α_eV_Å": 0.12}, "ground_state": {"method": "r²SCAN+rVV10", "program": "dft", "energy_above_hull_meV_per_atom": 15, "magnetic_order": "none"}, "notes_on_the_results": {"notes": ["Without the coupling, neither edge is a threefold level that lies clear of the other bands, so no split-off energy is given.", "Spins at the valence edge: the band's two branches lie 2.4 meV apart. The edge lies 0.028 Å⁻¹ from Γ, where time reversal makes them meet, and 3.2 meV higher than the band there. That is more than the splitting, so the edge has been moved by something else, and no linear coefficient describes it.", "Spins at the conduction edge: the band's two branches lie within 1 meV of each other. Near Γ they part by 2αk, with a linear coefficient α of 0.12 eV Å across [0 0 1] and next to nothing along it. The spins turn the opposite way to k as k goes round the point, in Dresselhaus's pattern. Their component along any one axis makes up at most 50% of their squared length, with each direction of k weighted by its splitting squared. Rashba's pattern makes up 0% of the spins' squared length, with the same weights.", "The remaining notes are on the crystal's structure and ground state.", "Another structure of this formula, one built by analogy with a form of Hg₂GeSe₄, in space group I-4, lies 10 meV per atom below the crystal."]}, "run_times": {"this_property": ["r²SCAN single point, 2 runs (7 atoms): 8 s (75 k-points) and 12 s (245 k-points) on 4 vCPUs (Intel Xeon).", "r²SCAN single point with band energies, 2 runs (7 atoms, 75 k-points): 8 s (bands at 8 k-points) and 12 s (bands at 38 k-points) on 4 vCPUs (Intel Xeon).", "r²SCAN+SOC single point with band energies (7 atoms, 75 k-points, with a search for the band edges over many further k-points): 29 s on 16 vCPUs (Intel Xeon).", "Together these used 10 vCPU-minutes."]}}